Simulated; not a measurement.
{"formula": "NiCo2SiO4", "space_group": "Cm", "property": "band gap", "method": {"name": "HSE06, without phonons or spin–orbit coupling", "program": "dft", "known_error": "In our tests on 44 magnetic insulators of 3d metals, HSE06 missed the measured gap, mostly an edge of absorption, by 0.7 eV on average, and was usually too wide."}, "notes": ["Those differ slightly, which adds to the error of any difference between the runs, and can by itself fail a check.", "The least direct gap is taken within one spin.", "HSE06 can hold up moments and open a false gap in a compound that is really a metal, as many with one d electron or a mixed valence are.", "Coordinates of k are in the reciprocal axes of the conventional cell.", "The remaining notes are on the crystal's structure and ground state.", "r²SCAN+U can choose the wrong magnetic order, or give one to a crystal that really has none.", "With a U, an order of the d orbitals can distort a crystal far more than it really does."], "caution": "The crystal's structure or ground state is in some doubt; see the notes after the results.", "structure": {"cell": {"a": 6.549, "b": 6.372, "c": 5.204, "beta": 123.7}, "sites": [["Ni", "2a", 0, 0, 0], ["Co", "4b", 0.0847, 0.2164, 0.6304], ["Si", "2a", 0.5774, 0, 0.1342], ["O", "2a", 0.5216, 0, 0.4004], ["O", "2a", 0.8774, 0, 0.2982], ["O", "4b", 0.4594, 0.2029, 0.9044]], "relaxed_in": "r²SCAN+U (U = 2.4 eV on Ni and 2.3 eV on Co)", "starting_structure": "a calculated one from the Alexandria database"}, "values": {"band_gap_eV": 0.96, "gap_type": "between opposite spins", "valence_top_at": "zone-boundary point k = (0, 0, 0.5)", "conduction_bottom_at": "Γ", "least_direct_gap_eV": 2.33, "least_direct_gap_at": "zone-boundary point k = (0, 0, 0.5)", "sizes_of_the_largest_moments_within_atomic_spheres_μB": {"Co": 2.41, "Ni": 0.89}}, "ground_state": {"method": "r²SCAN+U", "program": "dft", "energy_above_hull_meV_per_atom": 286, "band_gap_eV": 0.12, "magnetic_order": "ferromagnetic", "kind_of_order_is_decided_in_this_method": false}, "notes_on_the_results": {"notes": ["The valence top is in the minority spin, and the conduction bottom in the other.", "The remaining notes are on the crystal's structure and ground state.", "The crystal's relaxation began in space group Fmm2 with 8 atoms in the primitive cell, and didn't keep that symmetry.", "The lowest calculated mixture of competing phases rests on the fitted energy of Ni, with which that metal's compounds are usually off by 0.1 eV for each of its atoms, and seldom by over 0.3. Alloys and other metal-rich compounds of Ni are left out in r²SCAN+U, and one of them might lower the mixture.", "The magnetic order is undecided, since an order that lay near or below parallel spins in rougher runs has no final run on this structure.", "The gap depends on the magnetic order: on the k-points of the final runs in r²SCAN+U, an order with opposed spins at +3.7 meV per Ni or Co atom has a gap about 0.7 eV wider than the given order's."]}, "run_times": {"this_property": ["HSE06 single point with band energies, 2 runs (8 atoms, 75 k-points, spin-polarised): 41 s (bands at 5 k-points) and 42 s (bands at 7 k-points) on 16 vCPUs (AMD EPYC).", "PBEsol+U single point, 2 runs (8 atoms, 32 k-points, spin-polarised): 9 to 11 s each on 4 vCPUs (AMD EPYC).", "PBEsol+U search for the lowest filling of the orbitals (8 atoms, 32 k-points, spin-polarised, light settings): 31 s on 4 vCPUs (AMD EPYC).", "HSE06 single point with band energies (8 atoms, 75 k-points, bands at 7 k-points, spin-polarised): 2.4 min on 16 vCPUs (AMD EPYC).", "Together these used 64 vCPU-minutes."]}}